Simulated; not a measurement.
{"formula": "Ca3PdGa3", "space_group": "C2/m", "property": "orbital make-up of the electronic states", "method": {"name": "r²SCAN, with Löwdin's projections of the states", "program": "our DFT code", "known_error": "In our tests on 61 crystals, our DFT code and VASP agreed within 0.05 eV on a centre and 1 point on a share nine times in ten, but another choice of orbitals often changes a share by 10 to 60% of itself, and typically moves a centre by 0.1 eV, or by 0.3 for an early metal's d and 0.7 for a metal's p."}, "notes": ["Our DFT code projects the states on free atoms' orbitals, made orthogonal by Löwdin's method, and our own script averages over energy, so counts and shares are approximate.", "A shell's centre is the mean energy of the middle 80% of its filled states, over all its element's atoms, and its marks are the means around their 10% and 90% points. Its count includes its share of the bonds, so a formally empty shell has one too.", "Energies are from the Fermi level, and states are counted down to −12 eV, or −17 for Ga 4s and Ga 4p. A shell may have gaps between its marks, so its centre is a mean and needn't be a level. Weight in a distant band can pull a mark far out, and the centre too.", "Densities of states are of both spins, and are converged to about 5%, except beside narrow peaks and in dips. Those at the Fermi level are averaged over about 0.1 eV, so beside a steep edge they take in its tail.", "The rest of the states lies in shells that aren't named, such as most elements' outer s, or in no orbital, as between the atoms. Most metals' empty p shells aren't projected on, so their neighbours' counts and shares take in part of that weight.", "The empty d shell of Ca is projected on for the shares, and not for the counts.", "The d shell of Ca is wide enough to take in part of the neighbours' states, so its weight at the Fermi level can be too high."], "structure": {"cell": {"a": 10.765, "b": 4.503, "c": 14.64, "beta": 110.73}, "sites": [["Ca", "4i", 0.027, 0, 0.3819], ["Ca", "4i", 0.1053, 0, 0.9238], ["Ca", "4i", 0.2491, 0, 0.2311], ["Pd", "4i", 0.2562, 0, 0.5953], ["Ga", "4i", 0.3566, 0, 0.4577], ["Ga", "4i", 0.398, 0, 0.9217], ["Ga", "4i", 0.4478, 0, 0.7629]], "relaxed_in": "r²SCAN", "starting_structure": "a calculated one from the Alexandria database"}, "values": {"filled_shells": {"Pd 4d": {"electrons_per_atom": 9.4, "centre_eV": -3.27, "lower_mark_eV": -4.3, "upper_mark_eV": -2.2}, "Ga 4s": {"electrons_per_atom": 1.4, "centre_eV": -6.1, "lower_mark_eV": -8.0, "upper_mark_eV": -2.1}, "Ga 4p": {"electrons_per_atom": 2.8, "centre_eV": -1.83, "lower_mark_eV": -5.0, "upper_mark_eV": -0.3}}, "states_at_the_fermi_level_per_eV_per_atom": 0.54, "mean_states_per_eV_per_atom_in_ranges_from_the_fermi_level": {"−1.5 to 0 eV": 0.55, "−0.3 to 0 eV": 0.6, "0 to 0.3 eV": 0.6, "0 to 1.5 eV": 0.52}, "shares_at_the_fermi_level_percent": {"Ga 4p": 56, "Ca 3d": 29, "Pd 4d": 5, "Ga 4s": 2, "the rest": 7}, "states_at_the_fermi_level_per_eV_per_atom_of_its_element": {"Ca 3d": 0.37, "Pd 4d": 0.2, "Ga 4s": 0.026, "Ga 4p": 0.7}}, "ground_state": {"method": "r²SCAN", "program": "our DFT code", "energy_above_hull_meV_per_atom": 31, "magnetic_order": "none"}, "notes_on_the_results": {"notes": ["Within 1.5 eV of the Fermi level the density of states, per eV and atom and averaged over about 0.1 eV, is highest (0.72) at −0.40 eV. Within 1.5 eV of the Fermi level it is lowest (0.40) at +0.90 eV."]}, "run_times": {"this_property": ["Our DFT code, r²SCAN single point with density of states, 2 runs (14 atoms, 9×9×9 k-mesh, 16×16×16 k-mesh for the density of states): 3.8 min each on 16 vCPUs (AMD EPYC).", "Of these, the runs added for the analysis of the shells (methods run: r²SCAN) used 61 vCPU-minutes.", "Of these, the runs added for the analysis of the Fermi level (methods run: r²SCAN) used 60 vCPU-minutes.", "A calculation may also rest on runs that weren't added for it."]}}